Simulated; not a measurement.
{"formula": "Sc3Ag4Zn4", "space_group": "Immm", "property": "plasma frequency and Fermi velocity", "method": {"name": "r²SCAN", "program": "The DFT code and BoltzTraP2 26.3.1", "known_error": "In our tests on 28 metals, its plasma frequencies missed the measured ones by 13% in the median and were mostly too high, most of all in the magnets Fe and FeSn, at 1.7 and 2.6 times the measured."}, "notes": ["BoltzTraP2 interpolated the bands from 4096 irreducible k-points. The sums over the Fermi surface are at 300 K, without spin–orbit coupling. The plasma frequency is Drude's, unscreened. All electrons are taken to have one mean free path λ, which isn't calculated. Correlations that make electrons heavier are left out."], "values": {"plasma_frequency_eV": 3.99, "rms_fermi_velocity_1e5_m_per_s": 4.36, "resistivity_times_mean_free_path_1e-16_ohm_m2": 14.8, "lowest_plasma_frequency_eV": 2.61, "highest_plasma_frequency_eV": 4.94, "resistivity_times_mean_free_path_along_best_axis_1e-16_ohm_m2": 10.8, "resistivity_times_mean_free_path_along_worst_axis_1e-16_ohm_m2": 31.8}, "structure": {"cell": {"a": 3.117, "b": 4.507, "c": 27.8}, "sites": [["Sc", "2a", 0, 0, 0], ["Sc", "4j", 0.5, 0, 0.362], ["Ag", "4i", 0, 0, 0.2669], ["Ag", "4j", 0.5, 0, 0.0914], ["Zn", "4i", 0, 0, 0.4553], ["Zn", "4j", 0.5, 0, 0.1842]], "relaxed_in": "r²SCAN", "starting_structure": "a calculated one from the Alexandria database"}, "ground_state": {"method": "r²SCAN", "program": "dft", "energy_above_hull_meV_per_atom": 74, "magnetic_order": "none"}, "notes_on_the_results": {"notes": ["The plasma frequency is 4.94 eV along a, 4.07 along b and 2.61 along c, with a root mean square of 3.99. On their own k-mesh, these sums have 0.57 states per eV and atom at the Fermi level.", "The resistivity times λ is 10.8 × 10⁻¹⁶ Ω m² along a, 12.7 along b and 31.8 along c, with a harmonic mean of 14.8."]}, "run_times": {"this_property": ["r²SCAN single point with band energies, 15 runs (11 atoms, 240 k-points): from 7 s (bands at 83 k-points) to 50 s (bands at 685 k-points) on 16 vCPUs, summing to 6.4 min.", "BoltzTraP2, band interpolation and Boltzmann transport, 4 runs (11 atoms, 12 bands): from 9 s (83 irreducible k-points) to 19 s (1,371 irreducible k-points) on 4 vCPUs (AMD EPYC), summing to 47 s.", "BoltzTraP2, band interpolation and Boltzmann transport (11 atoms, 12 bands, 4,096 irreducible k-points): 83 s on 32 vCPUs (AMD EPYC).", "Together these used 2.5 vCPU-hours."]}}